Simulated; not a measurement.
{"formula": "La5SbSe4", "space_group": "I4/mmm", "property": "optical response and colour of a metal", "method": {"name": "r²SCAN+rVV10", "program": "dft", "known_error": "In our tests on 21 metals, its reflectance near 633 nm missed the measured one by 4 percentage points in the median, but by 19 to 28 in copper, TiN and AuAl₂, and in an earlier test by 38 in VN."}, "notes": ["The spectrum is that of independent particles, without local fields or spin–orbit coupling. The free electrons' damping isn't calculated, but taken as 0.1 eV. The transitions between bands are smeared by 0.1 eV, and their lifetimes, which would smooth peaks and dips, are left out.", "A reflectance is a flat surface's at normal incidence, and the colour is that of its mirror reflection in daylight. They and ε are means over polarisations. The film is free-standing and has that mean ε, and the sunlight is AM1.5G. The sphere is far smaller than the wavelength, and a value for a range is a mean over photon energy. The dip is the lowest clear local minimum from 390 to 750 nm, and its place is only rough.", "r²SCAN+rVV10 misplaces the f levels of La, so the transitions from or to them are unreliable.", "The lowest plasmon is taken as the first energy at which ε₁ rises through zero with an ε₂ under 2, or under 5 if that zero is sharp. The strongest peak of energy loss can lie far higher. Over 8 eV ε₁ often grazes zero, so the plasmon can be many eV wide, and another zero could have counted. Its energy hasn't been tested against measurement."], "structure": {"cell": {"a": 4.375, "c": 30.834}, "sites": [["La", "2a", 0, 0, 0], ["La", "4e", 0, 0, 0.201], ["La", "4e", 0, 0, 0.3967], ["Sb", "2b", 0, 0, 0.5], ["Se", "4e", 0, 0, 0.1014], ["Se", "4e", 0, 0, 0.2989]], "relaxed_in": "r²SCAN+rVV10", "starting_structure": "a guess, made by putting other elements into a known structure and scaling its cell"}, "values": {"unscreened_plasma_energy_of_free_electrons_eV": 4.41, "least_unscreened_plasma_energy_over_polarisations_eV": 4.13, "polarisation_of_plasmon_and_onset": "none, as they are those of the mean ε", "lowest_plasmon_eV": 11.34, "interband_onset_eV": null, "reflectance_percent": {"450 nm": 20, "550 nm": 23, "633 nm": 19, "650 nm": 19}, "permittivity_at_633_nm": {"ε1": 1.9, "ε2": 3.7}, "dip_in_reflectance": {"wavelength_nm": 410, "reflectance_percent": 18}, "interband_ε2": {"0.5 eV": 20, "0.75 eV": 5.3, "1 eV": 3.0, "1.25 eV": 2.3, "1.5 eV": 2.6, "2 eV": 3.6, "3 eV": 3.3, "5 eV": 6.9}, "colour_CIELAB": {"L*": 54, "a*": -5, "b*": 3, "C*": 6}, "sunlight_absorbed_by_an_opaque_piece_percent": 54, "daylight_through_a_10_nm_film_percent": 64, "width_of_hyperbolic_range_eV": 0.0, "absorption_of_a_small_sphere_in_water_um2_per_um3": {"400 to 700 nm": 20, "700 to 1350 nm": 24}, "mean_interband_ε2_from_800_to_2500_nm": 4.8}, "ground_state": {"method": "r²SCAN+rVV10", "program": "dft", "energy_above_hull_meV_per_atom": 21, "magnetic_order": "none"}, "notes_on_the_results": {"notes": ["The free electrons' plasma energy is 4.41 eV (4.5 across c and 4.1 along c). The mean ε₁ first rises through zero at 1.75 eV, but with an ε₂ of 3.2 that is too damped to count as a plasmon. With such a loss a zero counts only if its width is under a fifth of its energy, and this one's width is 0.60 eV. The lowest zero that is sharp, or has little loss, is the plasmon at 11.34 eV.", "Up to 8 eV, the mean ε₂ of the transitions between bands has local peaks of 4.5 at 2.4 eV and 8.7 at 5.4 eV. It is already over 1 at 0.3 eV, the lowest energy that is looked at, so no onset is given. A clear window, in which it stays under 1 just above the plasmon, is looked for only where the plasmon lies under 5 eV.", "Between 0.5 and 5 eV, a small sphere of it in water absorbs with its most prominent peak at 1.47 eV, where its cross-section for each volume is 49 μm² per μm³ and ε is −4.0 + 2.8i for the polarisation that absorbs most. The sphere's plasmon needs ε₁ near −3.5 and a small ε₂.", "From 6.16 eV to 6.62 eV, ε₁ is negative for one polarisation and positive for another, and that is the widest of several such stretches. But to count as hyperbolic it has to be larger in size than ε₂ in both, and no such range is 0.05 eV wide. Within that stretch it comes nearest at 6.28 eV, where ε is −0.55 + 7.6i across c and 1.3 + 7.3i along c.", "The remaining notes are on the crystal's structure and ground state.", "Another structure of this formula, one from Alexandria in space group Immm, lies 9 meV per atom below the crystal."]}, "run_times": {"this_property": ["r²SCAN+rVV10 single point with independent-particle optics (10 atoms, 200 k-points, 210 bands, k·p interpolation between the k-points): 2.2 min on 4 vCPUs (AMD EPYC)."]}}